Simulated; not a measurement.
{"formula": "SiAs2", "space_group": "Pbam", "property": "Seebeck coefficient against doping and temperature", "of": {"carriers": "electrons"}, "method": {"name": "Boltzmann equation at a constant relaxation time, on r²SCAN's bands with spin–orbit coupling and without rVV10", "program": "The DFT code and BoltzTraP2 26.3.1", "known_error": "In our only tests with gaps over 1 eV in r²SCAN, on three oxides and TiCoSb, whose gaps reach 2.2 eV, it fell short of all 14 measured coefficients, typically by a third. Our checks add no k-points between the lines that a note describes, so a value can occasionally be off by several times what they show, above all where many bands cross near an edge, as in a supercell."}, "notes": ["Each mass is that of one parabolic band with as many electrons and the same conductivity or Seebeck coefficient.", "The values without an axis are for grains of all orientations side by side.", "While one sign of carrier conducts, the coefficient depends on how the relaxation time changes with energy, and not on its length. The second set of values has scattering in proportion to the density of states, which in doped crystals missed measurements by more, nearly always falling short, and sometimes had the wrong sign.", "Doping only moves the Fermi level in the static crystal's bands, which is crude at 10²¹ per cm³. Phonon drag and polarons are left out, and whether the crystal can be so doped or so heated isn't calculated.", "The remaining notes are on the crystal's structure and ground state.", "The gap in r²SCAN+rVV10 is typically 20 to 30% too narrow, by our tests."], "values": {"net_doping_per_cm3": [1e+18, 1e+19, 1e+20, 1e+21], "seebeck_coefficient_microvolt_per_K": {"300 K": [-461, -268, -119, -56], "600 K": [-596, -400, -223, -102], "900 K": [-675, -483, -293, -138]}, "seebeck_coefficient_with_scattering_by_density_of_states_microvolt_per_K": {"300 K": [-401, -206, -35, -18], "600 K": [-495, -298, -113, -33], "900 K": [-561, -371, -182, -64]}, "seebeck_coefficient_by_axis_microvolt_per_K": {"a": {"300 K": [-464, -272, -132, -70], "600 K": [-621, -426, -250, -110], "900 K": [-679, -502, -311, -137]}, "b": {"300 K": [-462, -268, -116, -58], "600 K": [-591, -395, -217, -98], "900 K": [-663, -475, -285, -128]}, "c": {"300 K": [-460, -268, -118, -53], "600 K": [-594, -398, -220, -101], "900 K": [-676, -481, -292, -139]}}, "conductivity_over_relaxation_time_1e18_per_ohm_m_s": {"300 K": [0.092, 0.91, 8.0, 42], "600 K": [0.068, 0.67, 6.1, 40], "900 K": [0.052, 0.52, 4.9, 38]}, "conductivity_over_relaxation_time_by_axis_1e18_per_ohm_m_s": {"a": {"300 K": [0.026, 0.26, 2.3, 19], "600 K": [0.022, 0.22, 2.1, 17], "900 K": [0.019, 0.19, 1.8, 16]}, "b": {"300 K": [0.038, 0.37, 3.3, 16], "600 K": [0.027, 0.27, 2.4, 15], "900 K": [0.02, 0.2, 1.9, 14]}, "c": {"300 K": [0.21, 2.1, 18, 91], "600 K": [0.15, 1.5, 14, 88], "900 K": [0.12, 1.2, 11, 84]}}, "undoped_seebeck_coefficient_microvolt_per_K": {"600 K": -294, "900 K": -218}, "undoped_seebeck_coefficient_with_scattering_by_density_of_states_microvolt_per_K": {"600 K": null, "900 K": -21}, "undoped_seebeck_coefficient_by_axis_microvolt_per_K": {"a": {"600 K": 613, "900 K": 339}, "b": {"600 K": null, "900 K": null}, "c": {"600 K": -820, "900 K": -546}}, "undoped_conductivity_over_relaxation_time_1e18_per_ohm_m_s": {"600 K": 6.4e-05, "900 K": 0.0057}, "undoped_conductivity_over_relaxation_time_by_axis_1e18_per_ohm_m_s": {"a": {"600 K": 5.6e-05, "900 K": 0.0046}, "b": {"600 K": 3e-05, "900 K": 0.0028}, "c": {"600 K": 0.00011, "900 K": 0.0098}}, "undoped_carriers_of_each_sign_per_cm3": {"600 K": 580000000000000.0, "900 K": 6.7e+16}, "fermi_level_above_the_conduction_band_bottom_eV": {"300 K": [-0.07, -0.01, 0.08, 0.23], "600 K": [-0.22, -0.1, 0.03, 0.22], "900 K": [-0.4, -0.22, -0.04, 0.19]}, "conductivity_mass_in_electron_masses": {"300 K": [0.31, 0.31, 0.35, 0.68], "600 K": [0.41, 0.42, 0.46, 0.7], "900 K": [0.54, 0.55, 0.57, 0.74]}, "seebeck_mass_in_electron_masses": {"300 K": [0.78, 0.79, 0.96, 1.9], "600 K": [1.1, 1.1, 1.3, 1.8], "900 K": [1.4, 1.4, 1.5, 1.8]}, "highest_power_factor_over_relaxation_time_1e10_W_per_m_K2_s": {"300 K": 14, "600 K": 42, "900 K": 72}, "doping_at_that_power_factor_per_cm3": {"300 K": 6e+20, "600 K": 7e+20, "900 K": 9e+20}, "seebeck_coefficient_at_that_power_factor_microvolt_per_K": {"300 K": -69, "600 K": -118, "900 K": -142}, "with_a_coefficient_of_at_least_100_microvolt_per_K": {"highest_power_factor_over_relaxation_time_1e10_W_per_m_K2_s": {"300 K": 12}, "doping_at_that_power_factor_per_cm3": {"300 K": 2e+20}, "seebeck_coefficient_at_that_power_factor_microvolt_per_K": {"300 K": -101}}, "gap_of_these_bands_eV": 1.19}, "structure": {"cell": {"a": 10.171, "b": 15.047, "c": 3.65}, "sites": [["Si", "4g", 0.0918, 0.1462, 0], ["Si", "4h", 0.1897, 0.7641, 0.5], ["As", "4g", 0.1671, 0.2942, 0], ["As", "4g", 0.2277, 0.5449, 0], ["As", "4h", 0.0472, 0.8896, 0.5], ["As", "4h", 0.0983, 0.6141, 0.5]], "relaxed_in": "r²SCAN+rVV10", "starting_structure": "a calculated one from the Materials Project"}, "ground_state": {"method": "r²SCAN+rVV10", "program": "dft", "energy_above_hull_meV_per_atom": 0, "magnetic_order": "none"}, "notes_on_the_results": {"notes": ["The bands have a gap of 1.19 eV, against a gap of 1.19 eV without spin–orbit coupling.", "The sums count the calculated bands' states within 1.2 eV of the band edges, with BoltzTraP2's limit on the Fermi function's argument (fd._FD_XMAX) set to 60. For the second set, our script finds the mean squared velocity at each energy in bins of 0.005 meV, on up to eight randomly shifted k-meshes.", "BoltzTraP2 interpolated the bands from 1,175 k-points that symmetry leaves distinct, and misses further points near the edges by about 1 meV. The crystal's lattice planes lie up to 15.0 Å apart, so each k-point near a band edge was put on a line of 16 across the zone, at right angles to those planes. As a check, the sums were repeated with lines of half as many, and with a Fourier series that is smoother from one line to the next, each time with other random shifts. That changes the given tables of Seebeck coefficients and conductivities by 5% or less, with a coefficient's size taken as at least 86 μV/K and at most 500. Any that it changes by over 5%, or doesn't give, is null, as is an axis's coefficient wherever its conductivity is. So is any mass or power factor that rests on one, or itself changes by over 10%, or whose best doping isn't settled.", "The undoped values hang on the gap, and the coefficient above all on the assumption that electrons and holes have the same relaxation time. At 600 and 900 K they hold only for a perfect crystal, since a real one's defects can outnumber so few carriers. At 300 K so few carriers cross the gap that they aren't given.", "The highest power factor is sought among the dopings of 10¹⁷ to 10²¹ per cm³ that give the coefficient the carriers' own sign, and leave the Fermi level within 0.5 eV of the gap. At 300 K its coefficient is under 100 μV/K in size, so the carriers' own conduction of heat would leave a poor thermoelectric."]}, "run_times": {"this_property": ["r²SCAN single point (24 atoms, 20 k-points): 8 s on 16 vCPUs (AMD EPYC).", "r²SCAN single point (24 atoms, 72 k-points): 31 s on 4 vCPUs (Intel Xeon 6975P-C).", "r²SCAN single point with band energies, 3 runs (24 atoms, 20 k-points): from 23 s (bands at 15 k-points) to 31 s (bands at 7 k-points) on 4 vCPUs, summing to 84 s.", "r²SCAN+SOC single point with band energies (24 atoms, 20 k-points, bands at 22 k-points): 81 s on 4 vCPUs (Intel Xeon 6975P-C).", "r²SCAN+SOC single point with band energies, 8 runs (24 atoms, 20 k-points): from 1.8 min (bands at 89 k-points) to 6.4 min (bands at 129 k-points) on 16 vCPUs, summing to 30 min.", "r²SCAN+SOC single point with band energies, 2 runs (24 atoms, 20 k-points): 6 s (bands at 89 k-points) and 7 s (bands at 141 k-points) on one H100 GPU.", "BoltzTraP2, band interpolation and Boltzmann transport, 3 runs (24 atoms, 20 bands): from 27 s (790 irreducible k-points) to 30 s (1,175 irreducible k-points) on 4 vCPUs (AMD EPYC), summing to 84 s.", "Together these used 8.4 vCPU-hours and 13 s of an H100."]}}